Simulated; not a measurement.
{"formula": "NaFeI4", "space_group": "I-4", "property": "effective masses", "method": {"name": "r²SCAN+U+rVV10 without spin–orbit coupling or phonons, as the bare bands' conductivity masses, averaged over each edge's carriers at 300 K", "program": "The DFT code and BoltzTraP2 26.3.1"}, "notes": ["A carrier's mass is the harmonic mean over directions.", "The distance to the next band is the least at one k-point, among the states within 0.1 eV of the edge.", "Spin–orbit coupling on its heavy atoms can change the masses markedly.", "The moments are held in their order, which a real crystal may have lost at 300 K. Another order, even of nearly the same energy, can halve or double a heavy mass.", "Values are capped at 50 mₑ. A heavier mass is only rough, and the interpolation's noise can make it far too light.", "These masses can depend strongly on the U, and with the same U two codes differed by a quarter in one of our tests. Real carriers in such a crystal may hop as small polarons, which are left out.", "The remaining notes are on the crystal's structure and ground state.", "In our tests on five chlorides and bromides, the gap in r²SCAN with a U was up to 1.5 eV too narrow.", "With spin–orbit coupling a gap in r²SCAN+U+rVV10 is usually too narrow, so it needn't be nearer the real one than the gap without.", "r²SCAN+U+rVV10 can choose the wrong magnetic order, or give one to a crystal that really has none."], "caution": "Some of these results are doubtful; see the notes after them.", "values": {"electron_mass_mₑ": 32, "electron_masses_by_direction_mₑ": {"in the ab plane": 26, "along c": "over 50"}, "electron_density_of_states_mass_mₑ": 15, "effective_density_of_conduction_states_at_300_K_per_cm3": 1.4e+21, "distance_to_the_next_conduction_band_of_its_spin_eV": 0.0, "hole_mass_mₑ": 4.7, "hole_masses_by_direction_mₑ": {"in the ab plane": 4.8, "along c": 4.5}, "hole_density_of_states_mass_mₑ": 7.4, "effective_density_of_valence_states_at_300_K_per_cm3": 5.1e+20, "distance_to_the_next_valence_band_of_its_spin_eV": 0.0}, "structure": {"cell": {"a": 6.667, "c": 11.467}, "sites": [["Na", "2a", 0, 0, 0], ["Fe", "2c", 0, 0.5, 0.25], ["I", "8g", 0.1955, 0.2414, 0.3706]], "relaxed_in": "r²SCAN+U+rVV10 (U = 2.5 eV on Fe)", "starting_structure": "a calculated one, made by putting other elements into a structure from the Materials Project or the Crystallography Open Database and relaxing it with the learned potential PET-OMat"}, "ground_state": {"method": "r²SCAN+U+rVV10", "program": "dft", "energy_above_hull_meV_per_atom": 102, "magnetic_order": "antiferromagnetic"}, "notes_on_the_results": {"notes": ["Electrons: 26.5 mₑ in the ab plane and 56 along c, with a harmonic mean of 32.1. Their density-of-states mass, with all bands and valleys, is 14.6 mₑ. At the edge's own wavevector, the next band of its spin lies 0.18 eV higher. Among the states within 0.1 eV of the edge, that vertical distance falls to zero.", "HSE06 puts a band edge in another valley, so the masses may differ from these.", "The magnetic cell is twice as large as the crystal's primitive cell. That folds the bands, so the next band can be the same one, brought from another wavevector.", "The remaining notes are on the crystal's structure and ground state.", "Another structure of this formula, one built by analogy with a form of NaFeBr₄, in space group Pnma, lies 36 meV per atom below the crystal."], "on_the_method": {"known_error": "We have no test on magnets or on bands as narrow as its electrons' and holes', whose masses depend strongly on the functional and the U, and whose real carriers often hop as small polarons."}}, "run_times": {"this_property": ["r²SCAN+U+rVV10 single point with band energies, 7 runs (12 atoms, 72 k-points, spin-polarised): from 23 s (bands at 3 k-points) to 2.8 min (bands at 320 k-points) on 16 vCPUs, summing to 9.3 min.", "BoltzTraP2, band interpolation and Boltzmann transport (12 atoms, 24 bands, 392 irreducible k-points): 15 s on 4 vCPUs (AMD EPYC).", "Together these used 2.5 vCPU-hours."]}}